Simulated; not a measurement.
{"formula": "Ag2PdO2", "space_group": "C2/m", "property": "relaxed structure and formation energy", "method": {"name": "r²SCAN", "program": "dft", "known_error": "On oxides and halides in our tests, it missed measured formation enthalpies by 0.07 eV per atom and volumes by 1% on average. Its competing phases and elements may have used any of our builds. Put on one zero, their energies agreed within 0.13 meV per atom in nine of ten, but about one magnetic run in fifty ended in another state."}, "notes": ["The hull is built from a list of measured and predicted phases of these elements, in the same method. Most of those were relaxed by a learned potential and then loosely by DFT, which in a few left the potential's cell as it was.", "In our tests the cohesive energies of 22 transition metals missed by 0.4 eV per atom on average, and a compound carries its elements' errors in proportion.", "The formation energy is relative to fcc Ag, fcc Pd (ferromagnetic in r²SCAN, unlike the real metal; the moments lower that metal by about 10 meV per Pd atom) and O₂ molecules.", "r²SCAN puts Cu's and Ag's filled d levels too high, so such a compound's gap is typically 0.8 to 1.5 eV too narrow, and can close."], "values": {"formation_energy_eV_per_atom": -0.301, "energy_above_hull_meV_per_atom": 49, "cohesive_energy_eV_per_atom": 3.41, "band_gap_eV": 0.75, "gap_is_direct": false, "least_direct_gap_eV": 1.06, "density_g_per_cm3": 8.68, "volume_Å3_per_atom": 13.54, "magnetic_order": "none", "dimensions_of_bonding": 3, "is_polar": false, "nearest_neighbours_Å": {"Pd–O": 2.02, "Ag–O": 2.28}, "neighbours": {"Ag": "3 O (1 at 2.28 and 2 at 2.50 Å), 1 Pd at 2.71 Å and 4 Ag (2 at 2.85 and 2 at 3.00 Å)", "Pd": "4 O at 2.02 Å, 2 Ag at 2.71 Å and 2 Pd at 3.00 Å [PdO₄ square, angles 84 to 96°]", "O": "2 Pd at 2.02 Å (96° apart) and 3 Ag (1 at 2.28 and 2 at 2.50 Å)"}, "lowest_mixture_of_other_formulas": [{"formula": "AgPdO2", "space_group": "P2/m", "share_of_atoms": 0.8, "formation_energy_eV_per_atom": -0.437, "structure_is_from": "the Materials Project"}, {"formula": "Ag", "share_of_atoms": 0.2}], "energy_above_that_mixture_meV_per_atom": 49}, "measured": ["Measured on Ag2PdO2 (Immm): volume 13.56 Å³/atom (diffraction)."], "structure": {"cell": {"a": 10.014, "b": 2.996, "c": 5.104, "beta": 117.82}, "sites": [["Ag", "4i", 0.1785, 0, 0.7318], ["Pd", "2a", 0, 0, 0], ["O", "4i", 0.4003, 0, 0.7068]], "relaxed_in": "r²SCAN", "before_relaxation": {"source": "a calculated one from the Alexandria database", "space_group": "C2/m", "cell": {"a": 10.227, "b": 3.046, "c": 5.179, "beta": 117.73}, "sites": [["Ag", "4i", 0.1788, 0, 0.7332], ["Pd", "2a", 0, 0, 0], ["O", "4i", 0.3977, 0, 0.711]]}}, "notes_on_the_results": {"notes": ["DFT reaches this structure both by itself and after a learned potential has taken the relaxation's first steps. No distortion of lower symmetry was looked for, except any that an order of spins or orbitals brings, so the crystal may be unstable against one.", "Through its 3 O, Ag shares edges with 2 Ag and 1 Pd, and corners with 2 Ag (Ag–O–Ag 74°) and 4 Pd. Through its 4 O, Pd shares edges with 2 Ag and 2 Pd, and corners with 8 Ag.", "Another structure of this formula, a measured one (COD 1509691) in space group Immm, lies 16 meV per atom below the crystal. That structure has a formation energy of −0.317 eV per atom and 13.6 Å³ per atom, and is listed with 5 atoms in its primitive cell. On its own mesh of k-points, that structure's gap is 0.3 eV in r²SCAN (a full calculation, which looks between those k-points, may find it up to 1 eV narrower, or closed).", "No moments survive from a start with parallel spins.", "The band gap is indirect, from a point near k = (0.63, 0.46, 0.12) to a point near k = (0, 0.25, 0.5). The least direct gap lies at a point near k = (0.16, 0, −0.2). Here k is in the reciprocal axes of the conventional cell."]}, "run_times": {"relaxation_and_ground_state": ["The learned potential PET-MAD, first guess at the structure, which DFT may not use (5 atoms): 17 s on 4 vCPUs (AMD EPYC).", "r²SCAN single point, 4 runs (5 atoms): from 7 s (135 k-points, spin-polarised) to 10 s (640 k-points) on 4 vCPUs (AMD EPYC), summing to 33 s.", "r²SCAN relaxation, 2 runs (5 atoms): 8 s (135 k-points, 5 steps) and 12 s (288 k-points, 7 steps) on 4 vCPUs (AMD EPYC).", "r²SCAN single point with band energies, 3 runs (5 atoms, 324 k-points): from 8 s (bands at 45 k-points) to 13 s (bands at 466 k-points) on 4 vCPUs (AMD EPYC), summing to 30 s.", "Together these used 6.7 vCPU-minutes."]}}